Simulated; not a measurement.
{"formula": "Ba2AgZn", "space_group": "P4/mmm", "property": "orbital make-up of the electronic states", "method": {"name": "r²SCAN, with Löwdin's projections of the states", "program": "our DFT code", "known_error": "In our tests on 61 crystals, our DFT code and VASP agreed within 0.05 eV on a centre and 1 point on a share nine times in ten, but another choice of orbitals often changes a share by 10 to 60% of itself, and typically moves a centre by 0.1 eV, or by 0.3 for an early metal's d and 0.7 for a metal's p."}, "notes": ["Our DFT code projects the states on free atoms' orbitals, made orthogonal by Löwdin's method, and our own script averages over energy, so counts and shares are approximate.", "A shell's centre is the mean energy of the middle 80% of its filled states, over all its element's atoms, and its marks are the means around their 10% and 90% points. Its count includes its share of the bonds, so a formally empty shell has one too.", "In our tests against measurement (in arXiv:1505.05245 and arXiv:2007.11150), r²SCAN put the d states of Zn and Cd 1.6 to 3.2 eV too high.", "Energies are from the Fermi level, and states are counted down to −12 eV, or −17 for Ba 5p and Zn 3d. A shell may have gaps between its marks, so its centre is a mean and needn't be a level. Weight in a distant band can pull a mark far out, and the centre too.", "Densities of states are of both spins, and are converged to about 5%, except beside narrow peaks and in dips. Those at the Fermi level are averaged over about 0.1 eV, so beside a steep edge they take in its tail.", "The rest of the states lies in shells that aren't named, such as most elements' outer s, or in no orbital, as between the atoms. Most metals' empty p shells aren't projected on, so their neighbours' counts and shares take in part of that weight.", "The empty d shell of Ba is projected on for the shares, and not for the counts.", "The d shell of Ba is wide enough to take in part of the neighbours' states, so its weight at the Fermi level can be too high.", "These states are calculated without spin–orbit coupling, which would split Ba 5p."], "caution": "The crystal's structure or ground state is in some doubt; see the notes after the results.", "values": {"filled_shells": {"Ba 5p": {"electrons_per_atom": 6.0, "centre_eV": -14.21, "lower_mark_eV": -14.5, "upper_mark_eV": -13.9}, "Ag 4d": {"electrons_per_atom": 9.9, "centre_eV": -4.78, "lower_mark_eV": -4.9, "upper_mark_eV": -4.7}, "Zn 3d": {"electrons_per_atom": 10.0, "centre_eV": -7.21, "lower_mark_eV": -7.3, "upper_mark_eV": -7.2}}, "states_at_the_fermi_level_per_eV_per_atom": 0.96, "mean_states_per_eV_per_atom_in_ranges_from_the_fermi_level": {"−1.5 to 0 eV": 0.5, "−0.3 to 0 eV": 1.04, "0 to 0.3 eV": 0.8, "0 to 1.5 eV": 0.84}, "shares_at_the_fermi_level_percent": {"Ba 5d": 63, "Ag 4d": 1, "the rest": 35}, "states_at_the_fermi_level_per_eV_per_atom_of_its_element": {"Ba 5d": 1.21, "Ag 4d": 0.042, "Zn 3d": 0.007}}, "structure": {"cell": {"a": 5.782, "c": 4.064}, "sites": [["Ba", "2e", 0, 0.5, 0.5], ["Ag", "1a", 0, 0, 0], ["Zn", "1c", 0.5, 0.5, 0]], "relaxed_in": "r²SCAN", "starting_structure": "a calculated one from the Alexandria database"}, "ground_state": {"method": "r²SCAN", "program": "our DFT code", "energy_above_hull_meV_per_atom": 43, "magnetic_order": "none"}, "notes_on_the_results": {"notes": ["Within 1.5 eV of the Fermi level the density of states, per eV and atom and averaged over about 0.1 eV, is highest (1.53) at +1.10 eV. It stays above half of that from +0.83 to +1.28 eV. Within 1.5 eV of the Fermi level it is lowest (0.046) at the lower end of that range.", "The remaining notes are on the crystal's structure and ground state.", "Another structure of this formula, one from OQMD in space group Amm2, lies 22 meV per atom below the crystal."]}, "run_times": {"this_property": ["Our DFT code, r²SCAN single point with density of states, 2 runs (4 atoms, 324 k-points, 2,304-point k-mesh for the density of states): 29 to 50 s each on 4 vCPUs (Intel Xeon).", "Of these, the runs added for the analysis of the shells (methods run: r²SCAN) used 1.9 vCPU-minutes.", "Of these, the runs added for the analysis of the Fermi level (methods run: r²SCAN) used 3.3 vCPU-minutes.", "A calculation may also rest on runs that weren't added for it."]}}